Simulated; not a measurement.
{"formula": "RbAcSn2Br8", "space_group": "P-1", "property": "electric field gradients and quadrupole couplings", "method": {"name": "r²SCAN+rVV10", "program": "dft", "known_error": "In our tests on 74 crystals, 83 quadrupole couplings of various elements lay typically 10% from the measured ones, and within 25% four times in five, though small ones can be far off."}, "notes": ["The gradients are for atoms at rest. Vzz is the tensor's principal value of largest size. A coupling is the size of eQVzz/h, for the isotope's tabulated quadrupole moment Q (Stone, IAEA, INDC(NDS)-0833, 2021). A site's number counts its element's sites in the structure's order.", "Spin–orbit coupling is left out, which can move the gradients at and beside Sn. In our tests it moved some heavy elements' by next to nothing, and Bi's in Bi₂Se₃ by over half.", "We haven't compared a gradient at Ac with measurement, so the known error doesn't cover it.", "The remaining notes are on the crystal's structure and ground state.", "The gap of a halide in r²SCAN+rVV10 is typically 25 to 35% too narrow, by our tests."], "caution": "Some of these results are doubtful; see the notes after them.", "values": {"sites": {"Rb": {"Vzz_1e21_V_per_m2": -3.48, "asymmetry": 0.73, "isotope": "87Rb", "quadrupole_coupling_size_MHz": 11.2, "highest_NQR_line_MHz": 6.1}, "Ac": {"Vzz_1e21_V_per_m2": 8.18, "asymmetry": 0.8}, "Sn": {"Vzz_1e21_V_per_m2": -11.2, "asymmetry": 0.14}, "Br1": {"Vzz_1e21_V_per_m2": 14.5, "asymmetry": 0.42, "Vzz_axis": "at 13° to its shortest bond (to Sn)", "isotope": "79Br", "quadrupole_coupling_size_MHz": 108, "highest_NQR_line_MHz": 55.6}, "Br2": {"Vzz_1e21_V_per_m2": 18.5, "asymmetry": 0.7, "Vzz_axis": "towards a neighbouring Sn", "isotope": "79Br", "quadrupole_coupling_size_MHz": 138, "highest_NQR_line_MHz": 74.6}, "Br3": {"Vzz_1e21_V_per_m2": 15.1, "asymmetry": 0.53, "Vzz_axis": "at 13° to its shortest bond (to Sn)", "isotope": "79Br", "quadrupole_coupling_size_MHz": 113, "highest_NQR_line_MHz": 59.0}, "Br4": {"Vzz_1e21_V_per_m2": 23.7, "asymmetry": 0.27, "Vzz_axis": "towards a neighbouring Sn", "isotope": "79Br", "quadrupole_coupling_size_MHz": 177, "highest_NQR_line_MHz": 89.4}}}, "structure": {"cell": {"a": 6.604, "b": 7.211, "c": 9.681, "alpha": 84.17, "beta": 84.57, "gamma": 89.62}, "sites": [["Rb", "1a", 0, 0, 0], ["Ac", "1b", 0, 0, 0.5], ["Sn", "2i", 0.5151, 0.5036, 0.2396], ["Br", "2i", 0.2556, 0.8408, 0.2658], ["Br", "2i", 0.2559, 0.3586, 0.4752], ["Br", "2i", 0.2758, 0.8584, 0.7212], ["Br", "2i", 0.2498, 0.3877, 0.0722]], "relaxed_in": "r²SCAN+rVV10", "starting_structure": "a calculated one from the Alexandria database"}, "ground_state": {"method": "r²SCAN+rVV10", "program": "dft", "energy_above_hull_meV_per_atom": 109, "magnetic_order": "none"}, "notes_on_the_results": {"notes": ["By Löwdin's projections, Br2's p orbital along the axis of Vzz holds 1.66 electrons, and the two across it 1.85 each on average; Br3's p orbital along the axis of Vzz holds 1.70 electrons, and the two across it 1.86 each on average; Br4's p orbital along the axis of Vzz holds 1.64 electrons, and the two across it 1.90 each on average. These counts move charge from anions to cations, so they compare only between sites with like neighbours, and to about 0.03 electron. In our tests such counts followed large changes of a gradient, but not always those of about 10%.", "Where the asymmetry is near 1, Vzz's sign and axis say little."]}, "run_times": {"this_property": ["r²SCAN+rVV10 single point with electric field gradients (12 atoms, 90 k-points): 32 s on 16 vCPUs (Intel Xeon).", "r²SCAN+rVV10 single point (12 atoms, 90 k-points): 29 s on 16 vCPUs (Intel Xeon).", "Together these used 16 vCPU-minutes."]}}